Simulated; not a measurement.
{"formula": "TiCo2Rh", "space_group": "P4/mmm", "property": "relaxed structure and formation energy", "method": {"name": "r²SCAN", "program": "dft", "known_error": "On magnetic metals in our tests, it missed measured formation enthalpies by 0.08 eV per atom and volumes by 2% on average. Its competing phases and elements may have used any of our builds. Put on one zero, their energies agreed within 0.13 meV per atom in nine of ten, but about one magnetic run in fifty ended in another state."}, "notes": ["A learned potential took the relaxation's first steps, and DFT finished it. No distortion of lower symmetry was looked for, except any that an order of spins or orbitals brings, so the crystal may be unstable against one.", "The hull is built from a list of measured and predicted phases of these elements, in the same method. Most of those were relaxed by a learned potential and then loosely by DFT, which in a few left the potential's cell as it was.", "In our tests the cohesive energies of 22 transition metals missed by 0.4 eV per atom on average, and a compound carries its elements' errors in proportion.", "The states at the Fermi level are averaged over about 0.1 eV.", "The formation energy is relative to ω-Ti (lower in r²SCAN than its usual form), ferromagnetic fcc Co (lower in r²SCAN than its usual form) and fcc Rh.", "Our list of phases has no other structure of this formula, so none was compared.", "r²SCAN puts the magnetic metals Cr, Fe and Co too low in energy beside many of their compounds, so one that has been made can seem unstable, most of all where that element is among its competing phases. In our tests, the formation energies of CoSb, Co₂P, Zr₂Co, HfCo₂, FeGe, FeSi and Cr₃Si lay about 0.1 to 0.2 eV per atom above measured ones, but those of Pt's alloys with Cr or Fe (CrPt₃, FePt, FePt₃ and Fe₃Pt) lay about as far below.", "r²SCAN can give a metal moments that are too large, or that the real one lacks, and can choose the wrong order."], "values": {"formation_energy_eV_per_atom": -0.372, "energy_above_hull_meV_per_atom": 48, "cohesive_energy_eV_per_atom": 5.27, "band_gap_eV": 0.0, "states_at_fermi_level_per_eV_per_atom": 0.55, "unenhanced_sommerfeld_coefficient_mJ_per_K2_per_mol_of_atoms": 1.29, "density_g_per_cm3": 8.77, "volume_Å3_per_atom": 12.72, "magnetic_order": "ferromagnetic", "kind_of_order_is_decided_in_this_method": true, "net_moment_μB_per_formula_unit": 2.79, "dimensions_of_bonding": 3, "is_polar": false, "nearest_neighbours_Å": {"Co–Co": 2.52, "Ti–Rh": 2.52}, "neighbours": {"Ti": "4 Rh at 2.52 Å and 8 Co at 2.68 Å [cuboctahedron]", "Co": "4 Co at 2.52 Å, 4 Ti at 2.68 Å and 4 Rh at 2.68 Å [cuboctahedron]", "Rh": "4 Ti at 2.52 Å and 8 Co at 2.68 Å [cuboctahedron]"}, "shortest_distances_of_other_pairs_Å": {"Ti–Ti": 3.56, "Rh–Rh": 3.56}, "lowest_mixture_of_other_formulas": [{"formula": "Ti9Rh11", "space_group": "I4/m", "share_of_atoms": 0.455, "formation_energy_eV_per_atom": -0.842, "structure_is_from": "our own calculations"}, {"formula": "Co", "share_of_atoms": 0.455}, {"formula": "TiCo", "space_group": "Pm-3m", "share_of_atoms": 0.091, "formation_energy_eV_per_atom": -0.408, "structure_is_from": "the Materials Project"}], "energy_above_that_mixture_meV_per_atom": 48}, "structure": {"cell": {"a": 3.561, "c": 4.012}, "sites": [["Ti", "1a", 0, 0, 0], ["Co", "2e", 0, 0.5, 0.5], ["Rh", "1c", 0.5, 0.5, 0]], "relaxed_in": "r²SCAN", "before_relaxation": {"source": "a calculated one from the Open Quantum Materials Database", "space_group": "P4/mmm", "cell": {"a": 3.671, "c": 3.723}, "sites": [["Ti", "1a", 0, 0, 0], ["Co", "2e", 0, 0.5, 0.5], ["Rh", "1c", 0.5, 0.5, 0]]}}, "run_times": {"relaxation_and_ground_state": ["The learned potential PET-OMat, first guess at the structure, which DFT may not use (4 atoms): 7 s on 4 vCPUs (AMD EPYC).", "r²SCAN single point, 4 runs (4 atoms, spin-polarised): from 12 s to 20 s (both of those: 588 k-points, light settings) on 4 vCPUs, summing to 61 s.", "r²SCAN relaxation (4 atoms, 686 k-points, spin-polarised, 7 steps): 17 s on 4 vCPUs (AMD EPYC).", "r²SCAN relaxation, 6 runs (spin-polarised): from 9 s (4 atoms, 686 k-points, 4 steps) to 51 s (16 atoms, 972 k-points, 4 steps) on 16 vCPUs (AMD EPYC), summing to 2.2 min.", "r²SCAN single point, 19 runs (light settings): from 4 s (4 atoms, 588 k-points, spin-polarised) to 66 s (16 atoms, 192 k-points, spin-polarised) on 4 vCPUs, summing to 6.1 min.", "r²SCAN single point, 2 runs (spin-polarised): 17 s (8 atoms, 1,944 k-points) and 36 s (16 atoms, 972 k-points) on 16 vCPUs (AMD EPYC).", "r²SCAN single point with band energies (4 atoms, 3,888 k-points, bands at 366 k-points, spin-polarised): 12 s on 16 vCPUs (AMD EPYC).", "Together these used 82 vCPU-minutes."]}}